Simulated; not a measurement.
{"material": "amorphous Mg₀.₈Zn₀.₂O₀.₇₃N₀.₁₈ on GaN", "family": "amorphous insulators on GaN and silicon carbide", "design": {"channel": "GaN", "host": "Mg", "guest": "Zn", "share": 0.2, "nitrogen": 0.2}, "what": "one cell of amorphous Mg₀.₈Zn₀.₂O₀.₇₃N₀.₁₈", "formula": "Mg60Zn15N14O54", "method": "Quenched from the melt with the learned potential PET-MAD, which also gave the vibrations, and relaxed with its cell in r²SCAN (our DFT code). The gap with vibrations is from one snapshot, so its difference from the gap at rest is noisy. A gap is at Γ. It passes over one filled level for every 20 anions, and up to as many empty ones that are spread over fewer than ten atoms. The optical permittivity is from r²SCAN in VASP.", "check_against_measurements": {"summary": "Barriers for holes were compared with 18 photoemission values from three groups, mostly of simple oxides on GaN. A change of insulator within one group's values was 0.63 eV off, against 1.03 eV for predicting no change, but among the metal oxides alone it was hardly better than predicting no change. Barriers for electrons failed the same check (1.6 eV off, no better than no change), and oxynitrides, the interface's own dipole and the other properties are unchecked.", "properties": {"barrier for holes": {"bar": "missed, with an error in a change of 0.63 eV, where 0.5 was allowed and predicting no change gives 1.03", "least_change_taken_as_resolved": "0.65 eV"}}, "failed": {"barrier for electrons": "an error in a change of 1.63 eV, against a bar of 0.50 and 1.60 for predicting no change"}}, "caveats": ["The hybrid's gaps of these glasses can miss those of real films by about 2 eV either way. Silica's is 9.9 eV against a measured 8.9 (Afanas'ev and Stesmans, 2000), and MgO's barriers on GaN are 2.3 eV for holes and 0.1 for electrons, against a measured 1.2 and 2.8 (Supardan and colleagues, 2019)."], "caution": "Some of these results are doubtful; see the notes after them.", "quench_ps": 14.4, "partly_crystallised": false, "density_g_cm3": 3.414, "optical_permittivity_zz": 3.688, "gap_ev": {"r2scan": 1.953, "hse06": 2.748, "dielectric_dependent_pbe0": 3.635, "dielectric_dependent_pbe0_with_vibrations": 3.533}, "cations": {"Mg": {"anions_around": 4.4, "median_bond_angstrom": 2.039}, "Zn": {"anions_around": 3.467, "median_bond_angstrom": 1.981}}, "largest_force_left_ev_angstrom": 0.024, "structure_from_learned_potential": {"lattice_angstrom": [[11.947, 0.0, 0.0], [0.0, 11.947, 0.0], [0.0, 0.0, 11.947]], "sites_fractional": [["Mg", 0.1272, 0.9981, 0.0081], ["Mg", 0.9066, 0.256, 0.6514], ["Mg", 0.4555, 0.3513, 0.2586], ["Mg", 0.6619, 0.9901, 0.0451], ["O", 0.7482, 0.5106, 0.9256], ["Mg", 0.1112, 0.4067, 0.9231], ["Mg", 0.0784, 0.6524, 0.4476], ["O", 0.1357, 0.7543, 0.9021], ["O", 0.6391, 0.4657, 0.6879], ["Mg", 0.9488, 0.0164, 0.1486], ["O", 0.3611, 0.4258, 0.9761], ["Mg", 0.7031, 0.3939, 0.0577], ["Mg", 0.672, 0.3978, 0.8335], ["Zn", 0.5749, 0.5368, 0.4402], ["O", 0.0646, 0.2736, 0.8408], ["Mg", 0.7724, 0.8232, 0.1341], ["Mg", 0.423, 0.7399, 0.5026], ["O", 0.5239, 0.6239, 0.0266], ["Zn", 0.1313, 0.8714, 0.3723], ["Mg", 0.2668, 0.6397, 0.2449], ["N", 0.6348, 0.7337, 0.7956], ["O", 0.47, 0.8135, 0.6402], ["Mg", 0.282, 0.0083, 0.4728], ["N", 0.7375, 0.4801, 0.4357], ["Mg", 0.4913, 0.5935, 0.1831], ["O", 0.1875, 0.5561, 0.3685], ["O", 0.2344, 0.9148, 0.6848], ["Mg", 0.2386, 0.8783, 0.8487], ["Mg", 0.3935, 0.9559, 0.6638], ["N", 0.0021, 0.5399, 0.915], ["O", 0.3518, 0.2707, 0.1576], ["O", 0.0177, 0.8207, 0.5215], ["Mg", 0.2472, 0.7674, 0.0378], ["Mg", 0.6414, 0.8095, 0.6277], ["O", 0.2458, 0.4036, 0.5476], ["Zn", 0.8677, 0.0085, 0.7821], ["O", 0.3697, 0.7528, 0.9069], ["O", 0.9332, 0.666, 0.3733], ["O", 0.2683, 0.8312, 0.4587], ["Mg", 0.6611, 0.1819, 0.9204], ["O", 0.1874, 0.1863, 0.652], ["O", 0.6086, 0.8464, 0.1029], ["O", 0.8253, 0.3392, 0.7697], ["Mg", 0.4772, 0.165, 0.7043], ["N", 0.0129, 0.3571, 0.5652], ["O", 0.7971, 0.2559, 0.0014], ["Mg", 0.5549, 0.9835, 0.4646], ["Mg", 0.3578, 0.8562, 0.3052], ["O", 0.7914, 0.2444, 0.5264], ["O", 0.4644, 0.0155, 0.8004], ["Mg", 0.0415, 0.2935, 0.224], ["Mg", 0.6639, 0.6503, 0.9517], ["Zn", 0.5584, 0.605, 0.7391], ["Mg", 0.3319, 0.4752, 0.415], ["Mg", 0.4102, 0.0491, 0.9563], ["Mg", 0.751, 0.5543, 0.5938], ["O", 0.415, 0.5414, 0.7628], ["O", 0.7556, 0.7938, 0.2931], ["O", 0.5507, 0.1144, 0.0425], ["Mg", 0.8828, 0.3764, 0.445], ["Mg", 0.0649, 0.0886, 0.3114], ["Mg", 0.4862, 0.4265, 0.6195], ["O", 0.5894, 0.3302, 0.95], ["Mg", 0.7745, 0.0776, 0.5518], ["Mg", 0.7019, 0.4761, 0.2669], ["Mg", 0.9099, 0.2616, 0.8872], ["O", 0.3763, 0.4953, 0.2466], ["Mg", 0.2842, 0.195, 0.2939], ["O", 0.8071, 0.7397, 0.9908], ["N", 0.1303, 0.1038, 0.1462], ["O", 0.1387, 0.0248, 0.8529], ["Mg", 0.9741, 0.7937, 0.925], ["N", 0.3039, 0.9301, 0.0249], ["O", 0.9878, 0.6554, 0.1347], ["Mg", 0.4478, 0.2857, 0.0145], ["Zn", 0.492, 0.1822, 0.4445], ["O", 0.7872, 0.9915, 0.1491], ["Mg", 0.6823, 0.3038, 0.6348], ["Mg", 0.1148, 0.0368, 0.6937], ["O", 0.4004, 0.3064, 0.6992], ["Mg", 0.2803, 0.4397, 0.1173], ["O", 0.415, 0.7384, 0.2052], ["Mg", 0.7799, 0.0526, 0.3066], ["N", 0.9157, 0.1651, 0.2578], ["O", 0.2465, 0.6051, 0.0794], ["N", 0.4113, 0.0859, 0.5537], ["O", 0.1991, 0.463, 0.7865], ["Mg", 0.1193, 0.406, 0.423], ["O", 0.3756, 0.2917, 0.3916], ["N", 0.4394, 0.5655, 0.5171], ["O", 0.9005, 0.8354, 0.7777], ["O", 0.6112, 0.6142, 0.2925], ["Mg", 0.673, 0.286, 0.4008], ["Zn", 0.4835, 0.7958, 0.8052], ["Mg", 0.3936, 0.5838, 0.933], ["Zn", 0.095, 0.5935, 0.0336], ["O", 0.1387, 0.2419, 0.3617], ["O", 0.0024, 0.9196, 0.285], ["Zn", 0.1991, 0.1749, 0.834], ["Mg", 0.9396, 0.5519, 0.2526], ["Mg", 0.1436, 0.3447, 0.6838], ["O", 0.6543, 0.975, 0.604], ["N", 0.6222, 0.3335, 0.2199], ["Mg", 0.1142, 0.6176, 0.8018], ["Mg", 0.8712, 0.5849, 0.0293], ["Mg", 0.282, 0.541, 0.6434], ["Zn", 0.8334, 0.216, 0.1436], ["O", 0.3229, 0.192, 0.9349], ["O", 0.3131, 0.0235, 0.3108], ["O", 0.5622, 0.3099, 0.5257], ["Mg", 0.7572, 0.8323, 0.8606], ["Mg", 0.2205, 0.2227, 0.0659], ["Zn", 0.5906, 0.1692, 0.2041], ["Zn", 0.6336, 0.0207, 0.7598], ["O", 0.8404, 0.9818, 0.4408], ["O", 0.9864, 0.4151, 0.3221], ["Zn", 0.9711, 0.9789, 0.5359], ["O", 0.8101, 0.4968, 0.1525], ["Mg", 0.8742, 0.4991, 0.8152], ["N", 0.131, 0.634, 0.6243], ["Mg", 0.8893, 0.8354, 0.3807], ["Mg", 0.7633, 0.6593, 0.3895], ["O", 0.0044, 0.8978, 0.0479], ["Mg", 0.1701, 0.7968, 0.5971], ["Mg", 0.322, 0.2543, 0.5603], ["Zn", 0.2639, 0.0034, 0.1602], ["N", 0.9408, 0.0835, 0.6595], ["O", 0.1163, 0.0374, 0.4676], ["Mg", 0.9024, 0.7421, 0.6367], ["O", 0.7528, 0.7181, 0.5491], ["Mg", 0.4672, 0.7893, 0.0522], ["O", 0.5007, 0.845, 0.3969], ["Mg", 0.0887, 0.197, 0.5157], ["N", 0.7374, 0.0059, 0.8839], ["Mg", 0.0413, 0.8004, 0.1767], ["O", 0.8881, 0.5799, 0.6768], ["O", 0.6314, 0.1967, 0.7508], ["O", 0.1337, 0.3623, 0.0862], ["Zn", 0.02, 0.5124, 0.6129], ["O", 0.1957, 0.793, 0.2322], ["N", 0.6202, 0.1132, 0.3578], ["Zn", 0.3499, 0.3899, 0.8225], ["Mg", 0.5893, 0.7853, 0.2702]]}, "structure_after_r2scan": {"lattice_angstrom": [[12.046, -0.09, 0.173], [-0.09, 11.911, 0.072], [0.173, 0.072, 11.868]], "sites_fractional": [["Mg", 0.1181, 0.0039, 0.0065], ["Mg", 0.8997, 0.2588, 0.6505], ["Mg", 0.4522, 0.347, 0.2575], ["Mg", 0.6631, 0.9922, 0.0468], ["O", 0.7528, 0.5098, 0.9271], ["Mg", 0.1074, 0.4059, 0.9251], ["Mg", 0.0812, 0.6546, 0.4457], ["O", 0.1386, 0.7548, 0.898], ["O", 0.6358, 0.4672, 0.6878], ["Mg", 0.9485, 0.0214, 0.1521], ["O", 0.3638, 0.4232, 0.9761], ["Mg", 0.7032, 0.3924, 0.0586], ["Mg", 0.672, 0.4046, 0.8339], ["Zn", 0.5785, 0.5328, 0.444], ["O", 0.0611, 0.2742, 0.8424], ["Mg", 0.7824, 0.8273, 0.1302], ["Mg", 0.4253, 0.7382, 0.5027], ["O", 0.5343, 0.6114, 0.0327], ["Zn", 0.1363, 0.8769, 0.3709], ["Mg", 0.2683, 0.6426, 0.2418], ["N", 0.636, 0.7376, 0.7968], ["O", 0.4719, 0.8082, 0.6415], ["Mg", 0.2817, 0.0071, 0.4757], ["N", 0.7402, 0.4805, 0.4353], ["Mg", 0.4954, 0.5886, 0.1913], ["O", 0.1898, 0.5582, 0.368], ["O", 0.2304, 0.9192, 0.6819], ["Mg", 0.222, 0.8943, 0.8468], ["Mg", 0.3921, 0.9477, 0.6624], ["N", 0.0038, 0.5405, 0.9147], ["O", 0.3505, 0.2673, 0.156], ["O", 0.0184, 0.8184, 0.5214], ["Mg", 0.2576, 0.7682, 0.0255], ["Mg", 0.6438, 0.8101, 0.6271], ["O", 0.244, 0.4043, 0.5466], ["Zn", 0.8704, 0.0128, 0.7803], ["O", 0.3894, 0.7483, 0.9226], ["O", 0.9373, 0.6653, 0.3729], ["O", 0.271, 0.8308, 0.4602], ["Mg", 0.6607, 0.1833, 0.9193], ["O", 0.1848, 0.1886, 0.6507], ["O", 0.6165, 0.8439, 0.1042], ["O", 0.8221, 0.3364, 0.7745], ["Mg", 0.47, 0.1609, 0.7058], ["N", 0.0105, 0.3591, 0.5647], ["O", 0.7948, 0.2534, 0.0069], ["Mg", 0.5548, 0.9844, 0.4677], ["Mg", 0.3626, 0.8572, 0.3063], ["O", 0.7871, 0.2461, 0.5275], ["O", 0.463, 0.9997, 0.8026], ["Mg", 0.0412, 0.2935, 0.2237], ["Mg", 0.67, 0.6473, 0.948], ["Zn", 0.5507, 0.616, 0.7353], ["Mg", 0.3318, 0.4773, 0.415], ["Mg", 0.4053, 0.0455, 0.9573], ["Mg", 0.7519, 0.5535, 0.5948], ["O", 0.4137, 0.5413, 0.763], ["O", 0.7632, 0.7945, 0.2909], ["O", 0.5473, 0.1113, 0.042], ["Mg", 0.8833, 0.3763, 0.4429], ["Mg", 0.0594, 0.0897, 0.3149], ["Mg", 0.4848, 0.428, 0.6235], ["O", 0.5914, 0.3298, 0.951], ["Mg", 0.7772, 0.0783, 0.5512], ["Mg", 0.7029, 0.4765, 0.267], ["Mg", 0.907, 0.2552, 0.8892], ["O", 0.3752, 0.4913, 0.2461], ["Mg", 0.2808, 0.1907, 0.2934], ["O", 0.8107, 0.7392, 0.9878], ["N", 0.1237, 0.1043, 0.1469], ["O", 0.1203, 0.0292, 0.8484], ["Mg", 0.9748, 0.7946, 0.9241], ["N", 0.2812, 0.9378, 0.012], ["O", 0.9904, 0.6598, 0.1312], ["Mg", 0.4471, 0.2838, 0.0109], ["Zn", 0.4902, 0.1815, 0.4438], ["O", 0.7872, 0.9971, 0.1488], ["Mg", 0.6736, 0.3026, 0.6339], ["Mg", 0.1105, 0.04, 0.6873], ["O", 0.3972, 0.3042, 0.6992], ["Mg", 0.28, 0.44, 0.1168], ["O", 0.4176, 0.735, 0.2077], ["Mg", 0.7766, 0.0499, 0.3088], ["N", 0.9119, 0.1678, 0.2657], ["O", 0.248, 0.6062, 0.0781], ["N", 0.4114, 0.0814, 0.5556], ["O", 0.1992, 0.4612, 0.7868], ["Mg", 0.119, 0.4071, 0.4217], ["O", 0.3723, 0.2846, 0.3922], ["N", 0.4396, 0.5644, 0.5168], ["O", 0.9041, 0.839, 0.7756], ["O", 0.6151, 0.6153, 0.294], ["Mg", 0.6725, 0.2851, 0.3997], ["Zn", 0.4913, 0.815, 0.8129], ["Mg", 0.4033, 0.5796, 0.9356], ["Zn", 0.0988, 0.5973, 0.0297], ["O", 0.1366, 0.2423, 0.3616], ["O", 0.0058, 0.9212, 0.2861], ["Zn", 0.1942, 0.1762, 0.8319], ["Mg", 0.943, 0.5524, 0.2506], ["Mg", 0.1392, 0.3459, 0.6836], ["O", 0.6545, 0.9752, 0.6036], ["N", 0.6193, 0.3358, 0.2206], ["Mg", 0.1176, 0.6167, 0.8004], ["Mg", 0.8744, 0.5852, 0.029], ["Mg", 0.2823, 0.5397, 0.6421], ["Zn", 0.831, 0.2189, 0.151], ["O", 0.3213, 0.1898, 0.9284], ["O", 0.309, 0.0203, 0.309], ["O", 0.5589, 0.3129, 0.5231], ["Mg", 0.7595, 0.8351, 0.8597], ["Mg", 0.2212, 0.2214, 0.0652], ["Zn", 0.5902, 0.1702, 0.2039], ["Zn", 0.6349, 0.0221, 0.7599], ["O", 0.841, 0.9791, 0.4416], ["O", 0.9904, 0.4167, 0.3208], ["Zn", 0.9694, 0.9751, 0.5357], ["O", 0.8153, 0.4939, 0.1539], ["Mg", 0.879, 0.4955, 0.8169], ["N", 0.1336, 0.6338, 0.6239], ["Mg", 0.8931, 0.8342, 0.3815], ["Mg", 0.7676, 0.6581, 0.3884], ["O", 0.9963, 0.8994, 0.0489], ["Mg", 0.1687, 0.7977, 0.5967], ["Mg", 0.3199, 0.2561, 0.5605], ["Zn", 0.2509, 0.9943, 0.1607], ["N", 0.94, 0.0886, 0.6515], ["O", 0.1171, 0.0369, 0.4702], ["Mg", 0.9019, 0.742, 0.6377], ["O", 0.7551, 0.7185, 0.5486], ["Mg", 0.4846, 0.7708, 0.0562], ["O", 0.5039, 0.8466, 0.3956], ["Mg", 0.0839, 0.198, 0.5178], ["N", 0.738, 0.0085, 0.8828], ["Mg", 0.0459, 0.804, 0.1755], ["O", 0.8863, 0.5792, 0.6773], ["O", 0.6221, 0.1927, 0.7506], ["O", 0.1359, 0.3613, 0.0862], ["Zn", 0.0207, 0.5143, 0.613], ["O", 0.1984, 0.7968, 0.2336], ["N", 0.6206, 0.1133, 0.3583], ["Zn", 0.3447, 0.3882, 0.8229], ["Mg", 0.598, 0.7859, 0.2721]]}, "notes_on_the_results": {"known_limit": "Against 12 measured cases on GaN and SiC, ten of this method's conduction edges were within about 0.8 eV, as often high as low. MgO's was about 3 eV too low, and that of an oxide of Al and Ti 1.5 eV too high. So a change in the barrier for electrons between insulators was no better than predicting none. "}, "run_times": ["r²SCAN and HSE06 on the channel's crystal in our DFT code (4 atoms): 11 s on 16 vCPUs (Intel Xeon).", "melt, quench and vibrations of the glass with PET-MAD, 6 runs (143 atoms): 3,394 to 4,141 s each on 4 vCPUs (AMD EPYC).", "r²SCAN relaxation of the glass in our DFT code, 6 runs (143 atoms): 198 to 308 s each on 16 vCPUs (AMD EPYC, Intel Xeon).", "levels of the glass in our DFT code, once with HSE06 and twice with dielectric-dependent PBE0, 6 runs (143 atoms): 400 to 1,102 s each on 16 vCPUs (AMD EPYC, Intel Xeon).", "melt and quench of the insulator on the channel with PET-MAD, 10 runs (327 atoms): 713 to 2,535 s each on 16 vCPUs (AMD EPYC, Intel Xeon).", "r²SCAN relaxation of the stack in our DFT code, 10 runs (417 atoms): 331 to 1,284 s each on 16 vCPUs (AMD EPYC, Intel Xeon)."]}